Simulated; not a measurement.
{"formula": "PtZnSn", "space_group": "Pnma", "property": "orbital make-up of the electronic states", "method": {"name": "r²SCAN, with Löwdin's projections of the states", "program": "our DFT code", "known_error": "In our tests on 61 crystals, our DFT code and VASP agreed within 0.05 eV on a centre and 1 point on a share nine times in ten, but another choice of orbitals often changes a share by 10 to 60% of itself, and typically moves a centre by 0.1 eV, or by 0.3 for an early metal's d and 0.7 for a metal's p."}, "notes": ["Our DFT code projects the states on free atoms' orbitals, made orthogonal by Löwdin's method, and our own script averages over energy, so counts and shares are approximate.", "A shell's centre is the mean energy of the middle 80% of its filled states, over all its element's atoms, and its marks are the means around their 10% and 90% points. Its count includes its share of the bonds, so a formally empty shell has one too.", "In our tests against measurement (in arXiv:1505.05245 and arXiv:2007.11150), r²SCAN put the d states of Zn and Cd 1.6 to 3.2 eV too high.", "Energies are from the Fermi level, and states are counted down to −12 eV, or −17 for Zn 3d, Sn 5s and Sn 5p. A shell may have gaps between its marks, so its centre is a mean and needn't be a level. Weight in a distant band can pull a mark far out, and the centre too.", "Densities of states are of both spins, and are converged to about 5%, except beside narrow peaks and in dips. Those at the Fermi level are averaged over about 0.1 eV, so beside a steep edge they take in its tail.", "The rest of the states lies in shells that aren't named, such as most elements' outer s, or in no orbital, as between the atoms. Most metals' empty p shells aren't projected on, so their neighbours' counts and shares take in part of that weight.", "These states are calculated without spin–orbit coupling, which would split Pt 5d and Sn 5p."], "caution": "The crystal's structure or ground state is in some doubt; see the notes after the results.", "values": {"filled_shells": {"Pt 5d": {"electrons_per_atom": 9.2, "centre_eV": -3.76, "lower_mark_eV": -5.7, "upper_mark_eV": -2.3}, "Zn 3d": {"electrons_per_atom": 10.0, "centre_eV": -7.34, "lower_mark_eV": -7.6, "upper_mark_eV": -6.8}, "Sn 5s": {"electrons_per_atom": 1.5, "centre_eV": -7.73, "lower_mark_eV": -10.2, "upper_mark_eV": -2.1}, "Sn 5p": {"electrons_per_atom": 2.8, "centre_eV": -3.69, "lower_mark_eV": -7.3, "upper_mark_eV": -0.6}}, "states_at_the_fermi_level_per_eV_per_atom": 0.37, "mean_states_per_eV_per_atom_in_ranges_from_the_fermi_level": {"−1.5 to 0 eV": 0.37, "−0.3 to 0 eV": 0.34, "0 to 0.3 eV": 0.37, "0 to 1.5 eV": 0.32}, "shares_at_the_fermi_level_percent": {"Sn 5p": 41, "Pt 5d": 20, "Sn 5s": 7, "Zn 3d": 1, "the rest": 31}, "states_at_the_fermi_level_per_eV_per_atom_of_its_element": {"Pt 5d": 0.22, "Zn 3d": 0.009, "Sn 5s": 0.075, "Sn 5p": 0.46}}, "structure": {"cell": {"a": 8.795, "b": 4.407, "c": 6.095}, "sites": [["Pt", "4c", 0.1192, 0.25, 0.2516], ["Zn", "4c", 0.3854, 0.25, 0.9936], ["Sn", "4c", 0.3644, 0.25, 0.5007]], "relaxed_in": "r²SCAN", "starting_structure": "a calculated one from the Alexandria database"}, "ground_state": {"method": "r²SCAN", "program": "our DFT code", "energy_above_hull_meV_per_atom": 27, "magnetic_order": "none"}, "notes_on_the_results": {"notes": ["Within 1.5 eV of the Fermi level the density of states, per eV and atom and averaged over about 0.1 eV, is highest (0.45) at −1.05 eV. Within 1.5 eV of the Fermi level it is lowest (0.24) at the upper end of that range.", "The remaining notes are on the crystal's structure and ground state.", "Another structure of this formula, one from OQMD in space group F-43m, lies 19 meV per atom below the crystal."]}, "run_times": {"this_property": ["Our DFT code, r²SCAN single point with density of states (12 atoms, 192 k-points, 1,320-point k-mesh for the density of states): 42 s on 16 vCPUs (Intel Xeon)."]}}